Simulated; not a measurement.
{"formula": "BaIr2Si2", "space_group": "Fddd", "property": "orbital make-up of the electronic states", "method": {"name": "r²SCAN, with Löwdin's projections of the states", "program": "our DFT code", "known_error": "In our tests on 61 crystals, our DFT code and VASP agreed within 0.05 eV on a centre and 1 point on a share nine times in ten, but another choice of orbitals often changes a share by 10 to 60% of itself, and typically moves a centre by 0.1 eV, or by 0.3 for an early metal's d and 0.7 for a metal's p."}, "notes": ["Our DFT code projects the states on free atoms' orbitals, made orthogonal by Löwdin's method, and our own script averages over energy, so counts and shares are approximate.", "A shell's centre is the mean energy of the middle 80% of its filled states, over all its element's atoms, and its marks are the means around their 10% and 90% points. Its count includes its share of the bonds, so a formally empty shell has one too.", "Energies are from the Fermi level, and states are counted down to −12 eV, or −17 for Ba 5p and Si 3p. A shell may have gaps between its marks, so its centre is a mean and needn't be a level. Weight in a distant band can pull a mark far out, and the centre too.", "Densities of states are of both spins, and are converged to about 5%, except beside narrow peaks and in dips. Those at the Fermi level are averaged over about 0.1 eV, so beside a steep edge they take in its tail.", "The rest of the states lies in shells that aren't named, such as most elements' outer s, or in no orbital, as between the atoms. Most metals' empty p shells aren't projected on, so their neighbours' counts and shares take in part of that weight.", "The empty d shell of Ba is projected on for the shares, and not for the counts.", "The d shell of Ba is wide enough to take in part of the neighbours' states, so its weight at the Fermi level can be too high.", "These states are calculated without spin–orbit coupling, which would split Ba 5p and Ir 5d."], "caution": "The crystal's structure or ground state is in some doubt; see the notes after the results.", "values": {"filled_shells": {"Ba 5p": {"electrons_per_atom": 6.0, "centre_eV": -13.67, "lower_mark_eV": -13.9, "upper_mark_eV": -12.4}, "Ir 5d": {"electrons_per_atom": 8.2, "centre_eV": -3.8, "lower_mark_eV": -6.3, "upper_mark_eV": -2.1}, "Si 3p": {"electrons_per_atom": 2.9, "centre_eV": -4.24, "lower_mark_eV": -7.2, "upper_mark_eV": -1.3}}, "states_at_the_fermi_level_per_eV_per_atom": 0.52, "mean_states_per_eV_per_atom_in_ranges_from_the_fermi_level": {"−1.5 to 0 eV": 0.29, "−0.3 to 0 eV": 0.3, "0 to 0.3 eV": 0.71, "0 to 1.5 eV": 0.57}, "shares_at_the_fermi_level_percent": {"Ir 5d": 52, "Si 3p": 20, "Ba 5d": 15, "the rest": 13}, "states_at_the_fermi_level_per_eV_per_atom_of_its_element": {"Ba 5d": 0.4, "Ir 5d": 0.68, "Si 3p": 0.26}}, "structure": {"origin_choice": 2, "cell": {"a": 6.484, "b": 10.425, "c": 12.121}, "sites": [["Ba", "8a", 0.125, 0.125, 0.125], ["Ir", "16g", 0.125, 0.125, 0.5022], ["Si", "16f", 0.125, 0.4461, 0.125]], "relaxed_in": "r²SCAN", "starting_structure": "a calculated one from the Alexandria database"}, "ground_state": {"method": "r²SCAN", "program": "our DFT code", "energy_above_hull_meV_per_atom": 69, "magnetic_order": "none", "kind_of_order_is_decided_in_this_method": false}, "notes_on_the_results": {"notes": ["Within 1.5 eV of the Fermi level the density of states, per eV and atom and averaged over about 0.1 eV, is highest (0.80) at +0.35 eV. It stays above half of that from −0.08 to +1.48 eV. Within 1.5 eV of the Fermi level it is lowest (0.15) at −1.25 eV.", "The remaining notes are on the crystal's structure and ground state.", "The crystal lies 69 meV per atom above another structure of this formula, one from the Materials Project in space group P2_1/c."]}, "run_times": {"this_property": ["Our DFT code, r²SCAN single point with density of states, 2 runs (10 atoms, 7×7×7 k-mesh, 13×13×13 k-mesh for the density of states): 43 to 46 s each on 16 vCPUs (Intel Xeon).", "Of these, the runs added for the analysis of the shells (methods run: r²SCAN) used 12 vCPU-minutes.", "Of these, the runs added for the analysis of the Fermi level (methods run: r²SCAN) used 11 vCPU-minutes.", "A calculation may also rest on runs that weren't added for it."]}}